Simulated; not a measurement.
{"formula": "Ca2GaGeP", "space_group": "P2_1/m", "property": "Bader charges", "method": {"name": "r²SCAN+rVV10, with Bader's analysis of the density", "program": "our DFT code", "known_error": "In our tests on over 100 crystals, our DFT code's and VASP's mean charges of an element differed by 0.01 e in the median, and by about 0.3 e at most, in perchlorates, where our DFT code's match a calculation with all the electrons."}, "notes": ["A Bader charge is not an oxidation state: in a salt it's usually smaller, and in an alloy it also counts how the atoms share the space.", "Our own script averages the atoms' charges, and gives any maximum of the density on a bond between two like atoms of a non-metal or metalloid to those atoms."], "caution": "The crystal's structure or ground state is in some doubt; see the notes after the results.", "structure": {"cell": {"a": 7.187, "b": 4.098, "c": 8.721, "beta": 106.81}, "sites": [["Ca", "2e", 0.1724, 0.25, 0.3989], ["Ca", "2e", 0.229, 0.25, 0.969], ["Ga", "2e", 0.4988, 0.25, 0.7282], ["Ge", "2e", 0.6996, 0.25, 0.3042], ["P", "2e", 0.8285, 0.25, 0.8225]], "relaxed_in": "r²SCAN+rVV10", "starting_structure": "a calculated one from the Alexandria database"}, "values": {"mean_charges_e": {"Ca": 1.43, "Ga": 0.07, "Ge": -1.27, "P": -1.66}, "mean_basin_volumes_Å3": {"Ca": 15.0, "Ga": 22.3, "Ge": 38.0, "P": 32.7}}, "ground_state": {"method": "r²SCAN+rVV10", "program": "our DFT code", "energy_above_hull_meV_per_atom": 70, "magnetic_order": "none"}, "notes_on_the_results": {"notes": ["The remaining notes are on the crystal's structure and ground state.", "In r²SCAN+rVV10, a gap as narrow as this crystal's is often half the real one, or less."]}, "run_times": {"this_property": ["Our DFT code, r²SCAN+rVV10 single point with Bader charges (10 atoms, 360 k-points): 15 s on 16 vCPUs (AMD EPYC)."]}}